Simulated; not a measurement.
{"formula": "NiPu2O8", "space_group": "C2/m", "property": "effective masses", "method": {"name": "r²SCAN without spin–orbit coupling or phonons, as the bare bands' conductivity masses, averaged over each edge's carriers at 300 K", "program": "The DFT code and BoltzTraP2 26.3.1", "known_error": "We have no test on magnets or on f bands, whose masses depend strongly on the functional."}, "notes": ["A carrier's mass is the harmonic mean over directions.", "The distance to the next band is the least at one k-point, among the states within 0.1 eV of the edge.", "A density-of-states mass is that of one band with both spins which would hold as many carriers.", "The moments are held in their order, which a real crystal may have lost at 300 K. Another order, even of nearly the same energy, can halve or double a heavy mass.", "In reality an actinide's 5f bands are much changed by spin–orbit coupling and by correlation, which are left out, so the figures for any edge that is made of them are only a rough guide.", "Coordinates of k are in the reciprocal axes of the conventional cell.", "The remaining notes are on the crystal's structure and ground state.", "A partly filled 5f shell has several states in r²SCAN, and a calculation can end in one that is up to 0.1 eV per atom above the lowest, with another gap and another ranking of the magnetic orders.", "r²SCAN puts the filled 5f levels of plutonium too high and the empty ones too low, so the real gap may be much wider than r²SCAN's, as it was by 1.5 to 2 eV in our tests of three dioxides.", "With spin–orbit coupling a gap in r²SCAN is usually too narrow, so it needn't be nearer the real one than the gap without.", "r²SCAN can choose the wrong magnetic order, or give one to a crystal that really has none."], "caution": "Some of these results are doubtful; see the notes after them.", "structure": {"cell": {"a": 8.901, "b": 6.422, "c": 4.827, "beta": 102.6}, "sites": [["Ni", "2a", 0, 0, 0], ["Pu", "4i", 0.3445, 0, 0.7286], ["O", "4i", 0.1384, 0, 0.7393], ["O", "4i", 0.4361, 0, 0.2233], ["O", "8j", 0.1462, 0.2101, 0.2423]], "relaxed_in": "r²SCAN", "starting_structure": "a calculated one from the Alexandria database"}, "values": {"electron_mass_mₑ": 2.0, "electron_masses_by_direction_mₑ": {"along b": 1.6, "at 8° from [101]": 1.8, "at 25° from [10−1]": 3.3}, "electron_density_of_states_mass_mₑ": 1.3, "effective_density_of_conduction_states_at_300_K_per_cm3": 3.5e+19, "conduction_bottom_at": "Γ", "distance_to_the_next_conduction_band_of_its_spin_eV": 0.24, "distance_to_the_conduction_bottom_of_the_other_spin_eV": 0.52, "hole_mass_mₑ": 2.6, "hole_masses_by_direction_mₑ": {"at 19° from a": 2.0, "along b": 2.1, "at 19° from the normal to the ab plane": 6.6}, "hole_density_of_states_mass_mₑ": 1.7, "effective_density_of_valence_states_at_300_K_per_cm3": 5.8e+19, "valence_top_at": "zone-boundary point k = (1, 0, 0)", "distance_to_the_next_valence_band_of_its_spin_eV": 0.28, "distance_to_the_valence_top_of_the_other_spin_eV": 0.23}, "ground_state": {"method": "r²SCAN", "program": "dft", "energy_above_hull_meV_per_atom": 176, "magnetic_order": "ferromagnetic", "kind_of_order_is_decided_in_this_method": false}, "notes_on_the_results": {"notes": ["HSE06 puts the valence top at zone-boundary point k = (0, 0, 0.5), so the holes' masses may differ from these.", "The gap of these bands, 0.89 eV, is well under HSE06's, 2.24, so their edges may be other states than the real ones, or have other shapes.", "The remaining notes are on the crystal's structure and ground state.", "The ground state's moments on plutonium are the spins alone, without the orbital moments that spin–orbit coupling brings. The real moments on plutonium, and their order, may be quite different, or they may vanish.", "The magnetic order is undecided, since the lowest states are too close to rank with confidence.", "The gap depends on the order: in r²SCAN and on the same k-points, another state, with opposed spins and no net moment, has a gap that is 0.26 eV wider."]}, "run_times": {"this_property": ["r²SCAN single point with band energies, 5 runs (11 atoms, 324 k-points, spin-polarised): from 39 s (bands at 76 k-points) to 74 s (bands at 320 k-points) on 16 vCPUs (Intel Xeon), summing to 5.0 min.", "BoltzTraP2, band interpolation and Boltzmann transport (11 atoms, 9 bands, 456 irreducible k-points): 10 s on 4 vCPUs (AMD EPYC).", "Together these used 81 vCPU-minutes."]}}